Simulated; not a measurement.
{"property": "formation energy and charge levels of a defect in a 2D semiconductor or insulator", "host": "monolayer h-BN (honeycomb)", "formula": "BN", "defect": "an adatom of La", "symbol": "La_ad", "series": ["Adatoms on monolayer h-BN, with what is put in changing", "Monolayers with La as an adatom, with the host changing"], "method": "Plane-wave PAW DFT in our DFT code, on a free-standing monolayer that repeats only in its plane, with no symmetry and no vibrations. r²SCAN+rVV10 made 84 rough relaxations in a cell of 50 sites at one k-point, from different sites, remade bonds, random moves and net spins, and from the lowest neutral shapes among 120 relaxations in a learned potential. The search had no starts from the learned potential PET-MAD. In 3,051 other cases its starts gave a neutral form over 0.1 eV (4% of a typical gap) below the other first starts' in 1.0%, and such a form of another defect in 2.4%. That test covered only neutral states. r²SCAN+rVV10 relaxed the lowest few at each charge in the main cell of 162 sites at Γ, and HSE06, which has no dispersion here, relaxed the lowest few of those, and each charge's shape at the next. r²SCAN+rVV10 also tried HSE06's lowest. rev-vdW-DF2 relaxed only r²SCAN+rVV10's lowest, or failing that HSE06's. Each of these three functionals has its own lattice, which is held. Forces were brought under 0.025 eV/Å. The charges from −2 to +2 were tried. The screened hybrid is a single point on HSE06's structure. It is r²SCAN with a share of exact exchange that follows the sheet's calculated screening, from 18% at short range to 100% at long range. Spin–orbit coupling is only in the values that name it, which are single points with any moment along the normal. Each listed charge's lowest state in the main cell was tested by our DFT code's search for lower electronic states. A charged cell is corrected to a lone defect by our own form of the dielectric-slab correction (after Komsa and others, Phys. Rev. X 4, 031044), with r²SCAN+rVV10's static polarisabilities and the far atoms' potentials.", "lab_check_and_known_error": "This kind missed its lab check for levels, sites and ionisation energies, and passed it for the type of doping. The levels were measured by tunnelling in Mo and W dichalcogenides on substrates, while these sheets are free, and are themselves uncertain by 0.1 to 0.35 eV. With spin–orbit shifts added, HSE06's one-electron levels missed 21 measured depths by 0.30 eV on average (14% of the gap, against a mark of 10%), mostly by being shallower, and ordered 87% of clearly different pairs rightly. Its charge transition levels missed 12 by 0.29 eV (15%), the screened hybrid's by 0.27 (14%), and both ordered only 55% rightly. HSE06 had the measured type of doping in 24 of 26 cases, and the site, shape or spin in 10 of 14, some of them measured on thicker crystals, and two hosts' ionisation energies missed by 3% on average. Before doubtful measurements were set aside those were 25 of 29, 10 of 15 and, for three hosts, 6%. No formation energy was checked against a measurement. In r²SCAN+rVV10, and mostly in Mo and W dichalcogenides, a cell about twice as large moved formation energies and levels by 0.02 eV on average (under 1% of the mean energy or gap), though a shallow carrier's can move by 0.2. In that functional VASP repeated 49 formation energies to 0.02 eV on average (0.7% of their mean size), and 99 levels to under 0.01 eV (0.3% of the gap). In 59 cases from across this kind, a search with three times the starts found an HSE06 state that was over 0.1 eV lower (4% of a typical gap) at 10 of 195 charges, by up to 0.85 eV, though at none in a Mo or W dichalcogenide.", "definitions": "A defect counts as named while its guests stay near their sites and no other atom leaves its own by most of a bond. Other defects of the same atoms, such as swaps, weren't searched in full. Charge transition levels are thermodynamic, between the lowest shapes and spins found at each charge, and include the weakly screened energy of charging a sheet in vacuum. Of the band gaps, only the screened hybrid's and G₀W₀'s have that energy too, so a level just beyond another method's edge (a negative depth) can be inside a free sheet's gap. The screened hybrid's depths can be a few tenths of an eV too large, as its gap is mostly wider than G₀W₀'s and lacks spin–orbit coupling. A substrate or a dielectric would narrow the gap, and make donors and acceptors shallower. A carrier spreads over the cell if its mean weight on the outer half of the atoms is over 60% of that on all. A charge that is only such a carrier isn't counted, and a method that doesn't hold a charge has no value for its levels. A defect that is positive at mid-gap acts as a donor, and one that is negative as an acceptor, while a neutral one may still be a deep trap. There two charges are given where a level lies within 0.1 eV, and a neutral defect's spread carrier counts as given up. The screening length is 2π times the in-plane polarisability. One-electron levels are Kohn–Sham eigenvalues above that method's valence band, aligned by the far atoms with no charge correction. They're among the ten bands on either side of the last filled one, less those that spread over the cell. Without spin or spin–orbit coupling each holds two electrons. HSE06's solid reservoirs have r²SCAN+rVV10's cells, which are scaled to its own minimum unless they hold layers, chains or molecules. In a limit that is rich in one of the host's elements, the monolayer sets the other's, and no further compound is considered. A method in which the monolayer is unstable against its elements has no such limits. Heights count from the bent sheet, and nearest atoms are in Å from the defect's middle, with z along the normal. Moments are Hirshfeld's. A small v is a vacancy.", "notes": ["The bottom of this sheet's conduction band is a weakly bound state near the vacuum level, so depths from it are less sure.", "At the charge -2, HSE06 didn't hold a further electron at the defect.", "The charge +3 wasn't tried, and may be stable too.", "In HSE06 the charge -1 is stable over less than 0.15 eV, which is within the method's error."], "host_values": {"lattice_constants_Å": {"HSE06": [2.495], "r²SCAN+rVV10": [2.499], "rev-vdW-DF2": [2.509]}, "bonds_in_HSE06_Å": {"B–N": [1.44]}, "band_gap_eV": {"HSE06": 5.67, "screened hybrid": 7.72, "r²SCAN+rVV10": 5.21, "rev-vdW-DF2": 4.36, "r²SCAN+rVV10 with spin–orbit coupling": 5.21, "G₀W₀ from r²SCAN, on HSE06's structure": 7.34}, "valence_band_from_the_vacuum_eV": {"HSE06": -6.57, "screened hybrid": -7.85, "r²SCAN+rVV10": -6.04, "rev-vdW-DF2": -5.97, "r²SCAN+rVV10 with spin–orbit coupling": -6.04}, "static_screening_length_in_r²SCAN+rVV10_Å": 8.6, "formation_energy_eV_per_formula_unit": {"HSE06": -2.67, "r²SCAN+rVV10": -2.69, "rev-vdW-DF2": -2.55}}, "formation_energy_when_neutral_eV": {"from double-hcp La": {"HSE06": 3.29, "r²SCAN+rVV10": 3.14, "rev-vdW-DF2": 3.3}}, "energy_released_as_the_free_neutral_atom_joins_the_sheet_eV": {"HSE06": 0.61, "r²SCAN+rVV10": 1.09, "rev-vdW-DF2": 1.08}, "charge_with_the_Fermi_level_at_mid_gap": {"HSE06": "0", "screened hybrid": "+1 or 0", "r²SCAN+rVV10": "0", "rev-vdW-DF2": "0"}, "charges_stable_within_the_gap": {"HSE06": [1, 0, -1], "screened hybrid": [2, 1, 0, -1]}, "charge_transition_levels": [{"transition": "(+2/+1)", "from_the_vacuum_eV": {"HSE06": -6.82, "screened hybrid": -6.97, "r²SCAN+rVV10": -6.82, "rev-vdW-DF2": -6.86, "r²SCAN+rVV10 with spin–orbit coupling": -6.82}, "above_the_valence_band_eV": {"HSE06": -0.25, "screened hybrid": 0.88, "r²SCAN+rVV10": -0.78, "rev-vdW-DF2": -0.88, "r²SCAN+rVV10 with spin–orbit coupling": -0.78}, "below_the_conduction_band_eV": {"HSE06": 5.92, "screened hybrid": 6.84, "r²SCAN+rVV10": 5.98, "rev-vdW-DF2": 5.25, "r²SCAN+rVV10 with spin–orbit coupling": 5.98}}, {"transition": "(+1/0)", "from_the_vacuum_eV": {"HSE06": -3.9, "screened hybrid": -3.91, "r²SCAN+rVV10": -3.97, "rev-vdW-DF2": -4.19, "r²SCAN+rVV10 with spin–orbit coupling": -3.97}, "above_the_valence_band_eV": {"HSE06": 2.67, "screened hybrid": 3.94, "r²SCAN+rVV10": 2.07, "rev-vdW-DF2": 1.78, "r²SCAN+rVV10 with spin–orbit coupling": 2.07}, "below_the_conduction_band_eV": {"HSE06": 3.0, "screened hybrid": 3.78, "r²SCAN+rVV10": 3.14, "rev-vdW-DF2": 2.58, "r²SCAN+rVV10 with spin–orbit coupling": 3.13}}, {"transition": "(0/-1)", "caution": "Some of these results are doubtful; see the notes after them.", "from_the_vacuum_eV": {"HSE06": -0.98, "screened hybrid": -0.95, "r²SCAN+rVV10": -1.01, "rev-vdW-DF2": -1.49, "r²SCAN+rVV10 with spin–orbit coupling": -1.01}, "above_the_valence_band_eV": {"HSE06": 5.59, "screened hybrid": 6.89, "r²SCAN+rVV10": 5.03, "rev-vdW-DF2": 4.48, "r²SCAN+rVV10 with spin–orbit coupling": 5.03}, "below_the_conduction_band_eV": {"HSE06": 0.08, "screened hybrid": 0.83, "r²SCAN+rVV10": 0.17, "rev-vdW-DF2": -0.12, "r²SCAN+rVV10 with spin–orbit coupling": 0.18}, "notes_on_the_results": {"caution": ["In HSE06, the screened hybrid, r²SCAN+rVV10, rev-vdW-DF2 and r²SCAN+rVV10 with spin–orbit coupling electrons reach far into the cell's vacuum, so that state may not be bound."]}}], "agreement_of_the_methods": "HSE06, r²SCAN+rVV10 and rev-vdW-DF2 agree on the sign of the formation energy from the elements, and span 0.16 eV, or 5% of the largest. HSE06, screened hybrid, r²SCAN+rVV10 and rev-vdW-DF2 agree on its charge at mid-gap, though a level lies close to there. From the vacuum, the 4 functionals' (+2/+1) levels span 0.15 eV, or 3% of HSE06's gap. From the vacuum, the 4 functionals' (+1/0) levels span 0.29 eV, or 5% of HSE06's gap. From the vacuum, the 4 functionals' (0/-1) levels span 0.54 eV, or 10% of HSE06's gap.", "states": [{"charge": 2, "method": "HSE06", "net_spin_μB": 1, "structure": "One La lies 2.31 Å from the sheet's middle plane, in a hollow, with 3 N at 2.61 and 2.66 (×2) Å and 3 B at 2.79 Å. The sheet bends by 0.2 Å across the cell.", "largest_moments_μB": ["La 0.84"], "Bader_charges_e": ["La +1.63"], "one_electron_levels_in_the_gap_eV": {"HSE06": ["0.20: up, filled, 78% on La, 13% on N, 9% on B", "1.59: up, empty, 74% on La, 15% on N, 11% on B", "1.75: up, empty, 71% on La, 14% on B, 14% on N", "2.36: up, empty, 93% on La", "2.46: up, empty, 95% on La", "2.52: up, empty, 91% on La, 5% on B", "2.60 (×2): up, empty, 94% on La", "2.74 (×2): up, empty, 96% on La", "2.78: up, empty, 91% on La, 5% on N", "1.99: down, empty, 69% on La, 16% on B, 15% on N", "2.11: down, empty, 72% on La, 16% on N, 12% on B", "2.37: down, empty, 63% on La, 20% on B, 17% on N", "2.59: down, empty, 97% on La", "2.63: down, empty, 97% on La", "2.68: down, empty, 95% on La", "2.75: down, empty, 95% on La", "2.92: down, empty, 97% on La", "2.97: down, empty, 90% on La, 6% on N", "3.06: down, empty, 98% on La"], "r²SCAN+rVV10 with spin–orbit coupling": ["0.20: filled", "0.67: empty", "0.70: empty", "0.77 (×2): empty", "0.89: empty", "0.94: empty", "0.98: empty", "1.02: empty", "1.06 (×2): empty", "1.10: empty", "1.16: empty", "1.20 (×2): empty", "1.38 (×2): empty", "1.43: empty", "1.47: empty", "2.15: empty", "2.24: empty"]}, "charge_correction_eV": 4.01, "nearest_atoms": ["La 0.00 0.00 2.50", "N 0.00 -1.37 0.28", "N -1.24 0.77 0.28", "N 1.24 0.77 0.28", "B -1.28 -0.67 0.12", "B 1.28 -0.67 0.12", "B 0.00 1.54 0.17"]}, {"charge": 1, "method": "HSE06", "net_spin_μB": 2, "structure": "One La lies 2.44 Å from the sheet's middle plane, in a hollow, with 3 N at 2.75 (×2) and 2.83 Å and 3 B at 2.85 and 2.88 (×2) Å. The sheet bends by 0.1 Å across the cell.", "largest_moments_μB": ["La 1.61", "B 0.06", "B 0.06"], "Bader_charges_e": ["La +0.97"], "one_electron_levels_in_the_gap_eV": {"HSE06": ["1.93: up, filled, 75% on La, 13% on B, 12% on N", "2.06: up, filled, 74% on La, 13% on N, 12% on B", "3.32: up, empty, 68% on La, 18% on B, 14% on N", "3.88: up, empty, 88% on La, 6% on B, 6% on N", "4.13 (×2): up, empty, 86% on La, 8% on N, 6% on B", "4.60: up, empty, 81% on La, 13% on B, 7% on N", "4.63: up, empty, 88% on La, 8% on B", "4.72 (×2): up, empty, 88% on La, 6% on B, 5% on N", "4.79: up, empty, 87% on La, 8% on B, 6% on N", "3.74: down, empty, 64% on La, 20% on B, 16% on N", "3.95: down, empty, 57% on La, 24% on B, 19% on N", "4.16: down, empty, 50% on La, 32% on B, 18% on N", "4.40: down, empty, 85% on La, 8% on B, 7% on N", "4.66: down, empty, 90% on La, 6% on N", "4.70: down, empty, 91% on La, 6% on N", "4.86: down, empty, 92% on La, 5% on B", "5.05 (×2): down, empty, 93% on La", "5.09: down, empty, 87% on La, 7% on B, 6% on N"], "r²SCAN+rVV10 with spin–orbit coupling": ["1.67 (×2): filled", "2.42 (×2): empty", "2.48 (×2): empty", "2.55 (×2): empty", "2.67: empty", "2.74 (×2): empty", "2.82: empty", "2.89: empty", "2.94 (×2): empty", "3.00: empty", "3.14: empty", "3.20: empty", "3.39: empty", "3.47: empty", "3.55 (×2): empty"]}, "charge_correction_eV": 1.02, "nearest_atoms": ["La 0.00 0.00 2.57", "N 1.14 0.78 0.19", "N -0.10 -1.37 0.19", "N -1.35 0.78 0.21", "B 1.16 -0.67 0.05", "B -1.38 -0.67 0.13", "B -0.11 1.53 0.12"]}, {"charge": 0, "method": "HSE06", "net_spin_μB": 3, "structure": "One La lies 2.42 Å from the sheet's middle plane, in a hollow, with 3 N at 2.79 Å and 3 B at 2.81 Å. The sheet bends by 0.2 Å across the cell.", "largest_moments_μB": ["La 2.11", "B 0.12", "B 0.12", "B 0.12"], "Bader_charges_e": ["La +0.49"], "one_electron_levels_in_the_gap_eV": {"HSE06": ["3.40 (×2): up, filled, 60% on La, 24% on B, 16% on N", "3.44: up, filled, 72% on La, 14% on B, 14% on N", "4.98: up, empty, 81% on La, 11% on B, 8% on N", "5.32 (×2): up, empty, 71% on La, 15% on B, 14% on N", "5.06: down, empty, 56% on La, 22% on B, 21% on N", "5.31 (×2): down, empty, 43% on B, 37% on La, 20% on N", "5.61: down, empty, 65% on La, 23% on B, 13% on N"], "r²SCAN+rVV10 with spin–orbit coupling": ["2.90: filled", "2.96: filled", "3.01: filled", "4.25 (×2): empty", "4.30: empty", "4.34: empty", "4.40 (×2): empty", "4.47: empty", "4.52: empty", "4.57 (×3): empty", "4.67 (×2): empty", "4.77: empty", "4.82 (×2): empty", "4.91: empty", "4.95: empty", "4.99: empty", "5.04: empty"]}, "nearest_atoms": ["La 0.00 0.00 2.63", "N 1.25 0.72 0.24", "N 0.00 -1.44 0.24", "N -1.25 0.72 0.25", "B 1.27 -0.73 0.23", "B -1.27 -0.73 0.23", "B 0.00 1.47 0.23"], "next_states_found": [{"higher_by_eV": {"HSE06": 0.21}, "net_spin_μB": 1, "structure": "One La lies 2.48 Å from the sheet's middle plane, in a hollow, with 3 N at 2.78, 2.85 and 2.87 Å and 3 B at 2.82, 2.85 and 2.95 Å. The sheet bends by 0.1 Å across the cell."}]}, {"charge": -1, "method": "HSE06", "net_spin_μB": 2, "structure": "One La lies 2.44 Å from the sheet's middle plane, in a hollow, with 3 B at 2.80 Å and 3 N at 2.81 Å. The sheet bends by 0.3 Å across the cell.", "largest_moments_μB": ["La 0.99", "B 0.16", "B 0.16", "B 0.16", "N 0.06", "N 0.06", "N 0.06"], "Bader_charges_e": ["La -0.06"], "one_electron_levels_in_the_gap_eV": {"HSE06": ["4.21 (×2): up, filled, 48% on La, 34% on B, 19% on N", "4.45: up, filled, 64% on La, 19% on B, 17% on N", "4.90: down, filled, 78% on La, 11% on B, 11% on N"], "r²SCAN+rVV10 with spin–orbit coupling": ["3.72: filled", "3.76: filled", "3.82: filled", "4.37: filled", "5.12 (×2): empty"]}, "charge_correction_eV": 1.14, "nearest_atoms": ["La 0.00 0.00 2.69", "B -1.27 -0.73 0.30", "B 0.00 1.46 0.30", "B 1.27 -0.73 0.30", "N 1.25 0.72 0.27", "N 0.00 -1.44 0.27", "N -1.25 0.72 0.27"], "next_states_found": [{"higher_by_eV": {"HSE06": 0.05}, "net_spin_μB": 0, "structure": "One La lies 2.52 Å from the sheet's middle plane, with 3 B at 2.49 and 3.04 (×2) Å and 3 N at 2.80 (×2) and 3.07 Å. The sheet bends by 0.4 Å across the cell."}, {"higher_by_eV": {"HSE06": 0.19}, "net_spin_μB": 4, "structure": "One La lies 2.43 Å from the sheet's middle plane, in a hollow, with 3 B at 2.79 Å and 3 N at 2.82 Å. The sheet bends by 0.3 Å across the cell."}]}], "lowest_neutral_shapes_of_the_search": [{"method": "r²SCAN+rVV10, roughly, in the small cell", "above_the_lowest_eV": 0.0, "net_spin_μB": 3, "structure": "One La lies 2.42 Å from the sheet's middle plane, in a hollow, with 3 N at 2.80 Å and 3 B at 2.81 Å."}, {"method": "r²SCAN+rVV10, roughly, in the small cell", "above_the_lowest_eV": 0.44, "net_spin_μB": 1, "structure": "One La lies 2.47 Å from the sheet's middle plane, in line with a site of B along the normal, with 4 B at 2.61, 3.46 (×2) and 3.49 Å and 3 N at 2.83 (×2) and 2.85 Å."}], "run_times": ["r²SCAN+rVV10 single point in our DFT code (50 atoms): 9 s on 4 vCPUs (AMD EPYC).", "r²SCAN+rVV10 rough relaxations of the search, up to eight in turn, in our DFT code, 20 runs (51 atoms): 29 to 7,206 s each on 4 vCPUs (AMD EPYC 9755).", "relaxations with a learned potential, and not DFT (51 atoms): 5 s on one shared H100.", "r²SCAN+rVV10 single point in our DFT code, 6 runs (162 to 163 atoms): 28 to 472 s each on 16 vCPUs (AMD EPYC, AMD EPYC 9755).", "r²SCAN+rVV10 relaxation in our DFT code, 11 runs (163 atoms): 218 to 4,384 s each on 16 vCPUs (AMD EPYC 9755, Intel Xeon 6975P-C).", "HSE06 single point in our DFT code (162 atoms): 16 s on one H200.", "HSE06 relaxation in our DFT code, 10 runs (163 atoms): 23 to 98 s each on one H100.", "HSE06 search for a lower electronic state in our DFT code, 5 runs (163 atoms): 36 to 86 s each on one H100.", "r²SCAN+rVV10 search for a lower electronic state in our DFT code, 4 runs (163 atoms): 337 to 898 s each on 16 vCPUs (AMD EPYC 9755).", "screened hybrid single point in our DFT code (162 atoms): 33 s on one H200.", "screened hybrid single point with a search for a lower electronic state in our DFT code, 4 runs (163 atoms): 113 to 140 s each on one H100.", "rev-vdW-DF2 single point in our DFT code (162 atoms): 27 s on 16 vCPUs (AMD EPYC).", "rev-vdW-DF2 relaxation with a search for a lower electronic state in our DFT code, 4 runs (163 atoms): 326 to 660 s each on 16 vCPUs (AMD EPYC 9755).", "r²SCAN+rVV10 spin–orbit single point in our DFT code (162 atoms): 14 s on one H200.", "r²SCAN+rVV10 spin–orbit single point with a search for a lower electronic state in our DFT code, 4 runs (163 atoms): 30 to 63 s each on one H100."]}